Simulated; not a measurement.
{"formula": "Y2CoPdO6", "space_group": "P2_1/c", "property": "band gap and magnetic moments under pressure", "method": {"name": "r²SCAN+U (U = 2.3 eV on Co), from cells of slightly less and more volume with the shape and atoms relaxed, at 0 K", "program": "dft", "known_error": "In our tests of r²SCAN on nine mostly stiff crystals without moments, the gap's dE/d ln V was on average 1.0 eV from the measured one and its dE/dP 7 meV per GPa, though a soft crystal's error per GPa can be many times that, and those tests say nothing of a magnet's slopes."}, "notes": ["The remaining notes are on the crystal's structure and ground state.", "In our tests on oxides, the gap in r²SCAN with a U missed measured ones by 0.5 eV on average, and was about as often too wide as too narrow.", "r²SCAN+U can choose the wrong magnetic order, or give one to a crystal that really has none."], "caution": "Some of these results are doubtful; see the notes after them.", "values": {"gap_slope_with_pressure_meV_per_GPa": -2.5, "gap_slope_with_log_volume_eV": 0.46, "least_direct_gap_slope_with_log_volume_eV": -0.59, "log_moment_slope_with_log_volume": 0.07, "hydrostatic_bulk_modulus_GPa": 181}, "structure": {"cell": {"a": 5.271, "b": 5.704, "c": 9.243, "beta": 124.73}, "sites": [["Y", "4e", 0.2263, 0.0761, 0.7499], ["Co", "2a", 0, 0, 0], ["Pd", "2d", 0.5, 0, 0.5], ["O", "4e", 0.1296, 0.1893, 0.4418], ["O", "4e", 0.2563, 0.6976, 0.4392], ["O", "4e", 0.3711, 0.0459, 0.251]], "relaxed_in": "r²SCAN+U (U = 2.3 eV on Co)", "starting_structure": "a calculated one from the Alexandria database"}, "ground_state": {"method": "r²SCAN+U", "program": "dft", "energy_above_hull_meV_per_atom": 21, "band_gap_eV": 1.62, "magnetic_order": "antiferromagnetic"}, "notes_on_the_results": {"notes": ["With 2% less and more volume (steps of 0.02 in ln V), and the shape and atoms relaxed, in the same magnetic order, the pressure changes by +3.80 and −3.46 GPa, which is a bulk modulus of 181 GPa. Each 1% of volume changes a by 0.41%, b by 0.17% and c by 0.42%, and the angles too.", "The r²SCAN+U gap changes by −9 meV when squeezed and by +9 meV when stretched, so dE/d ln V is 0.46 eV and dE/dP is −2.5 meV per GPa.", "The least direct gap changes by +11 meV when squeezed and by −12 meV when stretched, so its dE/d ln V is −0.59 eV and its dE/dP is 3.2 meV per GPa.", "The integral of the spin density's size, which is 0.30 μB per atom, changes by −0.16% when squeezed and by +0.14% when stretched, so d ln m/d ln V is 0.07.", "A slope of under 1 eV in the volume is within the method's error, so even its sign is unsure."]}, "run_times": {"this_property": ["r²SCAN+U relaxation in a fixed cell, 9 runs (40 atoms, 90 k-points, spin-polarised): from 3.2 min (2 steps) to 6.3 min (5 steps) on 16 vCPUs (AMD EPYC), summing to 40 min.", "r²SCAN+U single point with band energies, 3 runs (40 atoms, 90 k-points, bands at 34 k-points, spin-polarised): 2.0 to 2.5 min each on 16 vCPUs (AMD EPYC), summing to 7.0 min.", "Together these used 12 vCPU-hours."]}}